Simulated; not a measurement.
{"material": "amorphous SiO₂/largely crystalline HfO₂ with an oxide layer of 50% Pr and 50% Ti, at 3.6×10¹⁴ cations/cm²", "family": "thinner and thicker dipole layers between amorphous silica and largely crystalline hafnia", "design": {"dopant": "Pr", "codopant": "Ti", "share": 50, "cations": 4}, "added_cations_1e14_per_cm2": {"Pr": 1.81, "Ti": 1.81}, "method": "Learned potentials made this structure. NEP89 quenched the two films, and PET-MAD relaxed them, and then, with every mass set to 25 u, melted the middle of the stack at 5000 K, held it at 3200 K for 4.5 ps, cooled it to 1400 K in 9 ps and then to 100 K, and relaxed it. r²SCAN in our DFT code at 500 eV (PAW, Γ point, dipole correction) then relaxed it for up to 12 steps, towards 0.12 eV/Å. Atoms tagged 0 stayed where the potentials put them, and those tagged 2 moved as one body. The undoped stacks' and crystalline oxides' values were calculated beforehand in our DFT code, with the same PAW files. A threshold shift is the vacuum step of a blank, which is the same stack with a layer of HfO₂, less this stack's. The learned potential is poor for open 4f shells, so it melted La in place of Pr, and only the DFT relaxation tells the two apart. There Pr is trivalent, with its 4f electrons held in the core, so their levels are left out of the gap. The blank's layer has as many cations as this one. What HSE06 adds to the blank is taken from a blank with eight. No cell was tested for whether bonds still join the silica to the hafnia.", "check_against_measurements": "At this dose the method failed its check. With La, Al and Y, mean shifts from the blank were 0.165 V off, where predicting no shift gives 0.166, though the three came out in the measured order. From the stack with no layer, which wasn't the check's zero, they were 0.05 V off. The measured values were interpolated or scaled from other doses, and the other elements and quantities are unchecked at this one. No measured shift was compared for Pr. Measured with Ti alone, in other stacks: about +0.25 V for 1 nm of its oxide (Maeng et al., Applied Physics Letters 96, 082905, 2010).", "limits": "There is no silicon channel, gate metal or fixed charge, and the layer was put at the interface by hand. The potentials have no explicit long-range electrostatics. PET-MAD's energies favour large dipoles more than r²SCAN's do, so it probably exaggerates differences between layers. The slab's free faces can set its gap. The melt's height is fixed by an assumed volume for each oxide, which the added thickness mostly repeats.", "note": "This is one small glass. Its step scatters from glass to glass by 0.6 to 1.2 V, depending on the layer, so only the mean of many is a prediction. A state's shares are as our DFT code divides it among the atoms, and another division would give other shares.", "caution": "Some of these results are doubtful; see the notes after them.", "zero_of_the_shifts": "The blank only adds HfO₂ to HfO₂, which should shift nothing, yet its vacuum step lies 0.21 ± 0.05 V from that of the stack with no layer, for an unknown cause. So the zero of these shifts is unsure by about that much, and those from the blank were mostly more negative than the measured ones.", "threshold_shift_of_all_cells_V": {"mean": -0.266, "standard_error": 0.067, "cells": 128, "mean_from_the_stack_with_no_layer": -0.053}, "r2SCAN": {"vacuum_step_hafnia_less_silica_eV": -0.57, "slab_gap_eV": 3.556, "highest_filled_state_shares": {"Si": 0.0, "O": 0.94, "Hf": 0.06, "Pr": 0.0, "Ti": 0.0}, "lowest_empty_state_shares": {"Si": 0.01, "O": 0.19, "Hf": 0.03, "Pr": 0.0, "Ti": 0.78}, "threshold_shift_V": -0.786, "largest_force_left_eV_per_angstrom": 0.1, "dopants": {"Pr": {"effective_coordination_number": 5.02, "oxygen_bond_angstrom": 2.403, "share_of_its_oxygens_on_Si": 0.69, "share_of_its_oxygens_on_Hf": 0.54}, "Ti": {"effective_coordination_number": 4.05, "oxygen_bond_angstrom": 1.865, "share_of_its_oxygens_on_Si": 0.33, "share_of_its_oxygens_on_Hf": 0.67}}, "Si_O_Si_bridges": 43, "oxygens_on_one_Si": 11, "O_O_bonds": 0}, "structure_from_the_learned_potentials": {"cell_angstrom": [10.5, 10.5, 28.0], "elements": "Si Si O O O O Si Si O Si Si Si O O Si O O O O O Si Si Si O Si Si O O Si Si O Si O O O O O Si Si O O O O O O O O O O O Si O Si O O O Si O O O Si O O O O O O O O Si Si O O O O O O O O Hf Hf O Hf Hf O O Hf O O Hf Hf O O O Hf O O O O O O O Hf O O Hf Hf Hf Hf O O Hf Hf O O O Hf Hf O O O O O O Hf O O Hf Hf O O O O Hf O O Hf O O O Hf O Hf O Pr O Pr O O O O O Ti O Ti", "tags": "01010001011101111101010101100000111011110001101110110101101000011001101012222211222222211221121212121111111222211221222111212212121221111122111111111111111", "positions_angstrom": [[0.085, 1.847, 6.375], [0.959, 8.101, 9.453], [5.733, 1.923, 9.038], [0.263, 2.206, 12.016], [9.48, 2.924, 5.744], [9.494, 8.159, 6.315], [8.336, 3.964, 6.371], [1.582, 9.508, 12.259], [6.788, 7.422, 6.085], [2.876, 4.061, 11.157], [6.933, 1.525, 9.98], [4.91, 5.555, 12.864], [6.843, 3.628, 5.796], [1.355, 4.465, 10.883], [6.077, 8.952, 10.602], [2.811, 2.947, 12.361], [5.256, 9.093, 11.986], [8.208, 4.254, 17.006], [8.656, 5.58, 6.266], [4.74, 9.44, 14.698], [0.212, 9.227, 6.666], [10.483, 3.828, 11.644], [4.4, 2.756, 8.643], [0.309, 4.482, 13.181], [8.275, 7.118, 6.747], [8.455, 7.024, 9.893], [1.447, 8.714, 10.867], [4.267, 8.167, 5.304], [3.259, 9.254, 6.054], [3.869, 7.798, 8.422], [1.657, 8.867, 5.943], [5.261, 3.991, 6.057], [9.682, 7.609, 14.095], [7.998, 5.516, 10.332], [2.208, 0.443, 11.841], [4.216, 2.88, 5.432], [6.612, 0.01, 10.452], [5.591, 3.552, 15.024], [5.385, 8.537, 13.487], [3.641, 3.399, 9.904], [1.594, 2.156, 5.826], [10.28, 0.24, 6.179], [2.362, 7.375, 8.85], [5.006, 8.233, 9.574], [0.06, 9.837, 12.92], [8.092, 7.309, 8.367], [8.406, 1.465, 9.338], [6.982, 2.818, 11.031], [8.75, 4.029, 12.341], [3.715, 9.208, 7.624], [7.468, 4.369, 11.371], [7.467, 8.065, 10.699], [5.203, 6.975, 5.983], [4.797, 7.043, 13.419], [8.313, 3.641, 7.951], [6.937, 8.547, 13.921], [10.234, 9.088, 14.354], [0.012, 2.103, 7.977], [10.105, 7.238, 9.912], [4.516, 6.73, 7.423], [3.172, 1.799, 6.103], [5.078, 5.465, 5.357], [3.427, 1.845, 7.714], [3.712, 5.292, 11.795], [9.746, 3.577, 10.139], [3.462, 0.288, 5.547], [4.916, 3.97, 7.669], [6.288, 5.143, 12.144], [8.193, 2.402, 18.997], [9.313, 2.744, 8.845], [1.722, 1.742, 12.651], [0.502, 9.185, 8.285], [0.053, 0.956, 17.632], [4.407, 4.22, 20.884], [1.931, 2.464, 22.641], [4.74, 5.969, 22.695], [9.989, 2.462, 22.696], [1.931, 5.967, 22.642], [7.039, 3.415, 14.332], [9.675, 5.714, 17.449], [3.297, 9.466, 21.168], [7.18, 9.468, 22.64], [5.885, 7.715, 22.27], [0.633, 4.211, 22.271], [4.407, 0.717, 20.884], [1.879, 7.717, 20.683], [0.632, 7.713, 22.27], [5.449, 0.623, 16.881], [8.949, 9.863, 15.057], [0.635, 0.712, 22.271], [8.548, 9.465, 21.168], [5.887, 6.126, 18.365], [3.183, 5.954, 19.086], [9.659, 0.714, 20.883], [4.2, 2.307, 17.175], [7.13, 7.713, 20.683], [9.442, 2.597, 15.161], [1.931, 9.464, 22.641], [0.906, 6.208, 18.222], [7.181, 5.968, 22.643], [5.592, 2.482, 18.718], [3.102, 9.512, 19.108], [6.731, 4.362, 18.453], [1.64, 1.652, 14.234], [2.808, 2.377, 18.943], [2.283, 7.729, 18.481], [1.94, 4.382, 18.584], [3.296, 5.968, 21.168], [5.882, 0.715, 22.271], [4.739, 9.465, 22.695], [7.177, 2.464, 22.64], [2.793, 9.583, 15.457], [9.556, 9.629, 17.266], [9.99, 5.963, 22.693], [1.88, 4.216, 20.685], [6.943, 8.561, 16.531], [8.546, 2.462, 21.169], [8.547, 5.963, 21.168], [4.737, 2.469, 22.696], [8.422, 9.439, 18.949], [7.975, 0.681, 16.979], [0.753, 9.335, 15.582], [9.657, 4.211, 20.884], [2.804, 0.668, 16.812], [3.297, 2.468, 21.168], [7.129, 0.715, 20.684], [6.661, 0.749, 14.238], [5.882, 4.217, 22.272], [9.248, 2.454, 17.255], [7.127, 4.217, 20.685], [9.196, 7.6, 16.829], [1.88, 0.718, 20.683], [9.658, 7.714, 20.881], [6.867, 7.85, 18.546], [10.469, 5.13, 15.663], [0.725, 9.141, 18.331], [6.702, 0.713, 18.64], [2.836, 3.899, 16.879], [4.408, 7.717, 20.882], [9.989, 9.463, 22.695], [1.806, 0.468, 18.578], [0.1, 3.751, 18.062], [9.02, 4.484, 14.469], [5.824, 9.431, 18.93], [2.1, 3.937, 14.729], [4.403, 2.422, 15.114], [8.58, 1.323, 13.47], [5.648, 3.864, 16.642], [4.654, 4.674, 14.196], [2.367, 8.89, 13.503], [8.354, 5.941, 19.025], [2.992, 8.11, 16.665], [8.071, 7.662, 15.125], [7.71, 5.974, 14.923], [6.441, 10.235, 15.64]]}, "structure_after_r2SCAN": {"cell_angstrom": [10.5, 10.5, 28.0], "elements": "Si Si O O O O Si Si O Si Si Si O O Si O O O O O Si Si Si O Si Si O O Si Si O Si O O O O O Si Si O O O O O O O O O O O Si O Si O O O Si O O O Si O O O O O O O O Si Si O O O O O O O O Hf Hf O Hf Hf O O Hf O O Hf Hf O O O Hf O O O O O O O Hf O O Hf Hf Hf Hf O O Hf Hf O O O Hf Hf O O O O O O Hf O O Hf Hf O O O O Hf O O Hf O O O Hf O Hf O Pr O Pr O O O O O Ti O Ti", "tags": "01010001011101111101010101100000111011110001101110110101101000011001101012222211222222211221121212121111111222211221222111212212121221111122111111111111111", "positions_angstrom": [[0.085, 1.847, 6.375], [0.967, 8.084, 9.438], [5.733, 1.923, 9.038], [0.356, 2.014, 11.95], [9.48, 2.924, 5.744], [9.494, 8.159, 6.315], [8.336, 3.964, 6.371], [1.737, 9.361, 12.259], [6.788, 7.422, 6.085], [2.93, 3.971, 11.203], [6.95, 1.486, 9.955], [5.068, 5.345, 12.918], [6.843, 3.628, 5.796], [1.41, 4.384, 10.925], [6.121, 8.898, 10.606], [2.908, 2.786, 12.325], [5.422, 8.937, 12.057], [8.566, 3.905, 16.978], [8.656, 5.58, 6.266], [5.017, 9.126, 14.766], [0.212, 9.227, 6.666], [10.575, 3.673, 11.674], [4.4, 2.756, 8.643], [0.506, 4.151, 13.25], [8.275, 7.118, 6.747], [8.494, 6.982, 9.877], [1.482, 8.624, 10.862], [4.267, 8.167, 5.304], [3.259, 9.254, 6.054], [3.869, 7.798, 8.422], [1.657, 8.867, 5.943], [5.261, 3.991, 6.057], [9.967, 7.331, 14.09], [8.092, 5.468, 10.32], [2.334, 0.295, 11.815], [4.216, 2.88, 5.432], [6.607, -0.029, 10.433], [5.868, 3.217, 14.984], [5.628, 8.279, 13.512], [3.668, 3.408, 9.897], [1.594, 2.156, 5.826], [10.28, 0.24, 6.179], [2.362, 7.375, 8.85], [5.005, 8.223, 9.587], [0.225, 9.664, 12.964], [8.092, 7.309, 8.367], [8.397, 1.431, 9.253], [7.108, 2.758, 11.018], [8.927, 4.005, 12.341], [3.715, 9.208, 7.624], [7.628, 4.292, 11.367], [7.522, 8.03, 10.683], [5.203, 6.975, 5.983], [4.935, 6.829, 13.468], [8.313, 3.641, 7.951], [7.193, 8.138, 13.857], [10.465, 8.825, 14.362], [0.012, 2.103, 7.977], [10.134, 7.2, 9.868], [4.516, 6.73, 7.423], [3.172, 1.799, 6.103], [5.078, 5.465, 5.357], [3.427, 1.845, 7.714], [3.8, 5.128, 11.922], [9.796, 3.486, 10.162], [3.462, 0.288, 5.547], [4.916, 3.97, 7.669], [6.429, 5.025, 12.145], [8.54, 2.054, 18.994], [9.313, 2.744, 8.845], [1.821, 1.584, 12.62], [0.502, 9.185, 8.285], [0.4, 0.596, 17.677], [4.791, 3.833, 20.879], [2.314, 2.078, 22.636], [5.123, 5.582, 22.69], [10.373, 2.075, 22.691], [2.314, 5.58, 22.637], [7.297, 3.052, 14.254], [10.028, 5.38, 17.467], [3.68, 9.079, 21.164], [7.563, 9.081, 22.635], [6.268, 7.328, 22.265], [1.016, 3.825, 22.266], [4.79, 0.33, 20.88], [2.263, 7.33, 20.678], [1.016, 7.326, 22.265], [5.782, 0.289, 16.914], [9.157, 9.542, 15.068], [1.019, 0.326, 22.266], [8.931, 9.078, 21.163], [6.263, 5.748, 18.357], [3.546, 5.574, 19.069], [10.043, 0.327, 20.878], [4.53, 1.96, 17.158], [7.513, 7.326, 20.678], [9.683, 2.234, 15.185], [2.314, 9.078, 22.636], [1.239, 5.843, 18.284], [7.565, 5.581, 22.638], [5.932, 2.144, 18.715], [3.469, 9.121, 19.09], [7.095, 3.984, 18.44], [1.788, 1.482, 14.202], [3.176, 1.993, 18.929], [2.637, 7.346, 18.478], [2.286, 4.012, 18.591], [3.679, 5.582, 21.164], [6.266, 0.329, 22.266], [5.122, 9.079, 22.69], [7.561, 2.078, 22.635], [3.06, 9.217, 15.451], [9.912, 9.274, 17.288], [10.374, 5.576, 22.688], [2.263, 3.829, 20.68], [7.221, 8.178, 16.502], [8.93, 2.076, 21.164], [8.93, 5.577, 21.163], [5.12, 2.082, 22.692], [8.805, 9.041, 18.964], [8.309, 0.31, 17.021], [0.994, 9.079, 15.58], [10.041, 3.825, 20.88], [3.14, 0.279, 16.792], [3.68, 2.081, 21.163], [7.513, 0.328, 20.679], [6.903, 0.354, 14.246], [6.265, 3.83, 22.267], [9.606, 2.092, 17.272], [7.51, 3.83, 20.68], [9.487, 7.251, 16.834], [2.263, 0.331, 20.679], [10.041, 7.328, 20.876], [7.256, 7.468, 18.538], [10.8, 4.79, 15.68], [1.088, 8.769, 18.316], [7.031, 0.362, 18.664], [3.163, 3.544, 16.881], [4.792, 7.331, 20.877], [10.373, 9.076, 22.69], [2.171, 0.084, 18.577], [0.445, 3.398, 18.051], [9.298, 4.147, 14.536], [6.212, 9.049, 18.919], [2.393, 3.668, 14.733], [4.676, 2.098, 15.08], [8.832, 1.011, 13.496], [5.998, 3.485, 16.606], [4.918, 4.391, 14.218], [2.564, 8.709, 13.454], [8.715, 5.564, 19.028], [3.207, 7.695, 16.599], [8.334, 7.323, 15.099], [7.988, 5.632, 14.947], [6.79, 9.903, 15.698]]}, "notes_on_the_results": {"known_limit": "Where our DFT code holds a lanthanide's 4f shell in the core, it uses pslibrary's PAW files with an added f projector. That projector was set by agreement with VASP, so a repeat in VASP isn't wholly independent. "}, "run_times": ["melt and quench of 2 cells with the learned potential PET-MAD, 64 runs (155 atoms): 2,982 to 7,378 s each on 4 vCPUs (AMD EPYC, Intel Xeon).", "r²SCAN relaxation in our DFT code, 128 runs (155 atoms): 131 to 1,157 s each on 16 vCPUs (AMD EPYC, Intel Xeon).", "HSE06 single point in our DFT code, 4 runs (155 atoms): 582 to 663 s each on 16 vCPUs (AMD EPYC)."]}